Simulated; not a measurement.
{"formula": "LiUO3", "space_group": "R3c", "property": "infrared spectrum", "method": {"name": "r²SCAN+U (U = 1 eV on uranium), from the harmonic vibrations at Γ and the Born charges, with those charges from Berry phases, and with the electronic permittivity in HSE06", "program": "dft", "known_error": "In our tests of r²SCAN on 200 measured infrared and Raman lines of 41 crystals, half of the frequencies were within 1.6% and nine in ten within 7%, soft ones worst, but no intensity was compared with a measurement; none of those tests was on a magnet."}, "notes": ["In our tests HSE06's electronic permittivity was 5% below the measured one in MnO, and 7 to 25% below PBEsol+U's in four oxides.", "By symmetry, the optical modes are 4A1 + 9E, seen in both Raman and infrared spectra; and 5A2, seen in neither.", "Only a few kinds of bond are examined in naming a mode's motion, so it may also stretch others.", "The lines are at their harmonic, transverse frequencies. Stability away from Γ wasn't calculated. Intensities are areas, averaged over directions and for a mole of the formula as it's written. A relative one has the largest as 100, and is null where symmetry forbids the line. Brackets give the direction of the field that is absorbed. Only the main shares of the kinetic energy are given.", "The values leave out spin–orbit coupling.", "The remaining notes are on the crystal's structure and ground state.", "The ground state's moments on uranium are the spins alone, without the orbital moments that spin–orbit coupling brings. The real moments on uranium, and their order, may be quite different, or they may vanish.", "In our tests on UO₂, CeO₂ and CeF₃, the gap in r²SCAN+U was about 1 to 3 eV too narrow (against the measured gaps in Chen and Kaltsoyannis, J. Phys. Chem. C 126, 11426, 2022; Lukens et al., Chemical Science, 2023; and Itoh et al., Journal of Luminescence, 2009).", "With spin–orbit coupling a gap in r²SCAN+U is usually too narrow, so it needn't be nearer the real one than the gap without.", "r²SCAN+U can choose the wrong magnetic order, or give one to a crystal that really has none."], "caution": "Some of these results are doubtful; see the notes after them.", "structure": {"cell": {"a": 5.431, "c": 15.048}, "sites": [["Li", "6a", 0, 0, 0], ["U", "6a", 0, 0, 0.2333], ["O", "18b", 0.0241, 0.3414, 0.3136]], "relaxed_in": "r²SCAN+U (U = 1 eV on uranium)", "starting_structure": "a calculated one from the Materials Project"}, "values": {"infrared_active_lines": 13, "strongest_line_cm-1": 440, "its_intensity_km_per_mol": 1790, "total_intensity_km_per_mol": 6190, "highest_polar_longitudinal_frequency_cm-1": 742, "lines": [{"frequency_cm-1": 68, "symmetry": "A2", "relative_intensity": null, "raman_active": false, "kinetic_energy": "Li 76%, O 15%"}, {"frequency_cm-1": 83, "symmetry": "A1 (∥ c)", "relative_intensity": 14, "raman_active": true, "kinetic_energy": "Li 71%, O 29%"}, {"frequency_cm-1": 164, "symmetry": "E (⊥ c)", "relative_intensity": 5, "raman_active": true, "kinetic_energy": "U 90%"}, {"frequency_cm-1": 180, "symmetry": "E (⊥ c)", "relative_intensity": 3, "raman_active": true, "kinetic_energy": "O 94%"}, {"frequency_cm-1": 196, "symmetry": "E (⊥ c)", "relative_intensity": 3, "raman_active": true, "kinetic_energy": "O 96%"}, {"frequency_cm-1": 197, "symmetry": "A2", "relative_intensity": null, "raman_active": false, "kinetic_energy": "U 82%"}, {"frequency_cm-1": 244, "symmetry": "A1 (∥ c)", "relative_intensity": 10, "raman_active": true, "kinetic_energy": "O 60%, Li 25%, U 15%"}, {"frequency_cm-1": 262, "symmetry": "E (⊥ c)", "relative_intensity": 0, "raman_active": true, "kinetic_energy": "O 99%"}, {"frequency_cm-1": 340, "symmetry": "E (⊥ c)", "relative_intensity": 43, "raman_active": true, "kinetic_energy": "O 60%, U 22%, Li 18%"}, {"frequency_cm-1": 368, "symmetry": "A2", "relative_intensity": null, "raman_active": false, "kinetic_energy": "O 80%, Li 17%"}, {"frequency_cm-1": 400, "symmetry": "A1 (∥ c)", "relative_intensity": 6, "raman_active": true, "kinetic_energy": "O 99%"}, {"frequency_cm-1": 406, "symmetry": "E (⊥ c)", "relative_intensity": 0, "raman_active": true, "kinetic_energy": "O 84%, Li 16%"}, {"frequency_cm-1": 412, "symmetry": "A2", "relative_intensity": null, "raman_active": false, "kinetic_energy": "O 93%"}, {"frequency_cm-1": 418, "symmetry": "A1 (∥ c)", "relative_intensity": 97, "raman_active": true, "kinetic_energy": "O 95%"}, {"frequency_cm-1": 440, "symmetry": "E (⊥ c)", "relative_intensity": 100, "raman_active": true, "kinetic_energy": "O 96%"}, {"frequency_cm-1": 470, "symmetry": "E (⊥ c)", "relative_intensity": 19, "raman_active": true, "kinetic_energy": "Li 76%, O 24%", "motion": "stretches Li–O"}, {"frequency_cm-1": 479, "symmetry": "E (⊥ c)", "relative_intensity": 46, "raman_active": true, "kinetic_energy": "Li 77%, O 23%", "motion": "stretches Li–O"}, {"frequency_cm-1": 752, "symmetry": "A2", "relative_intensity": null, "raman_active": false, "kinetic_energy": "O 100%"}]}, "ground_state": {"method": "r²SCAN+U", "program": "dft", "energy_above_hull_meV_per_atom": 0, "magnetic_order": "antiferromagnetic"}, "notes_on_the_results": {"notes": ["The second strongest line, at 418 cm⁻¹, is 97% as strong as the strongest, so a small error could make them change places.", "The Born charges, as means over directions and each element's atoms, are 1.10 for Li, 6.37 for U and −2.49 for O. A line's dipole needn't follow from the mean Born charges, since their principal values run from −5.02 to −1.03 for O."]}, "run_times": {"this_property": ["r²SCAN+U finite-difference Γ-point phonons with their ground state (10 atoms, 5×5×5 k-mesh, spin-polarised): 9.7 min on 16 vCPUs (AMD EPYC).", "r²SCAN+U single point with Berry-phase polarisation (10 atoms, 6×6×6 k-mesh, spin-polarised): 77 s on 4 vCPUs (AMD EPYC).", "r²SCAN+U single point with Berry-phase polarisation, 10 runs (10 atoms, 6×6×6 k-mesh, spin-polarised): 40 to 51 s each on 16 vCPUs (AMD EPYC), summing to 7.7 min.", "HSE06 single point (10 atoms, 50 k-points, spin-polarised): 73 s on 16 vCPUs (AMD EPYC).", "HSE06 DFPT permittivity and Born charges with their ground state (10 atoms, 50 k-points, spin-polarised): 8.9 min on 16 vCPUs (AMD EPYC).", "Together these used 7.4 vCPU-hours."]}}